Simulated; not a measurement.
{"formula": "Zr2Co3Ga", "space_group": "P6_3/mmc", "property": "magnetic ordering temperature, exchange couplings and magnons", "method": {"name": "r²SCAN linear response, with a classical Monte Carlo", "program": "The DFT code and UppASD 6.0.2"}, "notes": ["The spins are turned slightly, with all the electrons free to relax, and the energy is mapped on E = −Σ J e·e over pairs of unit vectors, so a positive J favours parallel spins.", "The Curie–Weiss temperature is much rougher than an ordering temperature, and can have the wrong sign where couplings compete.", "A coupling's neighbours are the number of such pairs that an atom of its first site has, on average.", "The remaining notes are on the crystal's structure and ground state.", "r²SCAN puts the magnetic metals Cr, Fe and Co too low in energy beside many of their compounds, so one that has been made can seem unstable, most of all where that element is among its competing phases.", "r²SCAN can give a metal moments that are too large, or that the real one lacks, and can choose the wrong order."], "caution": "Some of these results are doubtful; see the notes after them.", "values": {"neel_temperature_K": 434, "mean_field_temperature_K": 973, "curie_weiss_temperature_K": 891, "model_keeps_the_order": true, "magnon_bandwidth_meV": 729, "fastest_magnon_speed_km_per_s": 20, "slowest_magnon_speed_km_per_s": 15, "mean_spins_with_what_they_induce_μB": {"Co": 1.08}, "chief_couplings": [{"pair": "Co–Co", "distance_Å": 2.38, "neighbours": 2, "spins": "parallel", "J_meV": 88.6}, {"pair": "Co–Co", "distance_Å": 2.59, "neighbours": 2, "spins": "parallel", "J_meV": 42.0}, {"pair": "Co–Co", "distance_Å": 4.3, "neighbours": 4, "spins": "parallel", "J_meV": -2.6}, {"pair": "Co–Co", "distance_Å": 4.97, "neighbours": 4, "spins": "parallel", "J_meV": -4.2}, {"pair": "Co–Co", "distance_Å": 4.97, "neighbours": 2, "spins": "parallel", "J_meV": 3.2}, {"pair": "Co–Co", "distance_Å": 5.09, "neighbours": 2, "spins": "opposed", "J_meV": 5.5}, {"pair": "Co–Co", "distance_Å": 5.57, "neighbours": 8, "spins": "opposed", "J_meV": -1.9}]}, "structure": {"cell": {"a": 4.969, "c": 8.243}, "sites": [["Zr", "4f", "1/3", "2/3", 0.0708], ["Co", "6h", 0.8263, 0.6526, 0.25], ["Ga", "2a", 0, 0, 0]], "relaxed_in": "r²SCAN", "starting_structure": "a calculated one from the Materials Project"}, "ground_state": {"method": "r²SCAN", "program": "dft", "energy_above_hull_meV_per_atom": 44, "magnetic_order": "antiferromagnetic"}, "notes_on_the_results": {"notes": ["In this calculation it is a metal. The moment on Zr (0.18 μB) counts as induced, and not as a spin. Induced moments are by Hirshfeld's partitioning.", "All of one atom's couplings add up to: Co +251 meV. In such a sum each counts as positive where it favours this order. The model fades them out between 12 and 24 Å, and each sum is of the faded ones, though the chief couplings are given whole. In the model, parallel spins lie 11 meV per spin above this order, with the structure held.", "In the model this order is stable against every small turn, so no spiral, canting or other order lies lower.", "Moments this small change their size as they turn, which the model leaves out, so the temperatures may be wrong by a factor of two or more.", "The magnons are from linear spin-wave theory without anisotropy. The higher magnons would be broadened by the electrons' spin flips. The model holds these small moments at a fixed size, so its magnons may be far off.", "The response is on a k-mesh of 600 points, with a smearing of 0.1 eV.", "A metal's distant couplings converge slowly. In our test on 142 metals of up to 16 atoms, by the force theorem, a k-mesh 1.5 times as fine, with the couplings faded out by 36 Å, changed the mean-field temperature by a median 1%. It changed those stiffnesses and magnon speeds that we would give as values by a median 3%, and one in ten by over 14%, and it reversed the order's stability against small turns in 9 of the metals."]}, "run_times": {"this_property": ["r²SCAN single point (12 atoms, 144 k-points, spin-polarised, light settings): 18 s on 4 vCPUs (AMD EPYC).", "r²SCAN single point with exchange couplings (12 atoms, 600 k-points, spin-polarised): 4.5 min on 16 vCPUs (Intel Xeon).", "UppASD, classical Heisenberg Monte Carlo temperature scan with the model's ground state and spin waves (6 spins and 5,952 couplings per cell, supercells of some thousands of spins): 7.3 min on 4 vCPUs (AMD EPYC).", "Together these used 1.7 vCPU-hours."]}}